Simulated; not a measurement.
{"formula": "K2ReH9", "space_group": "P-62m", "property": "quasiparticle band gap", "method": {"name": "G₀W₀ from r²SCAN, without phonons or spin–orbit coupling, but for the values that name the coupling", "program": "dft", "known_error": "In our tests on 11 crystals to which it gave over 7 eV, G₀W₀ from r²SCAN missed the measured band gap by 0.45 eV on average and by up to 0.9, and was too wide in all five oxides and too narrow in three of four fluorides."}, "notes": ["For the gap with spin–orbit coupling, each band edge is moved as the coupling moves it in r²SCAN.", "Excitons absorb light below this gap: by some tens of meV in a covalent semiconductor, by up to several tenths of an eV in an oxide, and by 1 to 4 eV where molecular ions or separate groups, such as NO₂⁻ or VO₄³⁻, hold them.", "The DFT code gives the quasiparticle levels, and our own scripts extrapolate them in plane waves and k-points and interpolate them onto a denser mesh of k-points.", "Coordinates of k are in the reciprocal axes of the conventional cell."], "caution": "Some of these results are doubtful; see the notes after them.", "values": {"band_gap_eV": 7.94, "gap_type": "indirect", "valence_top_at": "A", "conduction_bottom_at": "Γ", "least_direct_gap_eV": 8.04, "least_direct_gap_at": "H", "numerical_error_eV": 0.06, "quasiparticle_weight_at_valence_top": 0.8, "quasiparticle_weight_at_conduction_bottom": 0.84, "gap_between_the_same_states_in_r²SCAN_eV": 5.74, "gap_between_the_same_states_with_bare_exchange_eV": 12.9, "band_gap_with_spin_orbit_eV": 7.81, "valence_top_with_spin_orbit_at": "near k = (0.17, 0, 0.5)", "least_direct_gap_with_spin_orbit_eV": 7.93}, "structure": {"cell": {"a": 9.508, "c": 5.516}, "sites": [["K", "3f", 0.408, 0, 0], ["K", "3g", 0.7372, 0, 0.5], ["Re", "1a", 0, 0, 0], ["Re", "2d", "1/3", "2/3", 0.5], ["H", "3f", 0.8241, 0, 0], ["H", "6i", 0.1271, 0, 0.2155], ["H", "6k", 0.1435, 0.51, 0.5], ["H", "12l", 0.2228, 0.6909, 0.2786]], "relaxed_in": "r²SCAN", "starting_structure": "a measured one from the Crystallography Open Database"}, "ground_state": {"method": "r²SCAN", "program": "dft", "energy_above_hull_meV_per_atom": 0, "band_gap_eV": 5.66, "band_gap_with_spin_orbit_eV": 5.55, "magnetic_order": "none"}, "notes_on_the_results": {"notes": ["In r²SCAN the valence-band top is at L, where G₀W₀'s band is too near its own top to tell which is higher.", "In r²SCAN the conduction-band bottom is at K, where G₀W₀'s band is too near its own bottom to tell which is lower.", "In r²SCAN, G₀W₀'s two edge states lie 0.08 eV farther apart than r²SCAN's own band edges.", "On 16 k-points, with the screening and the empty bands cut off at 100 eV, G₀W₀'s gap is an unconverged 7.72 eV. Extrapolating the mesh, from 9 and 16 points, changes that by 0.00 eV. Extrapolating the basis, by runs with harder PAW files and cutoffs of up to 260 eV on a coarser mesh, and by a remainder that is fitted to higher cutoffs in small cells, changes it by +0.22 eV. The numerical error is about ±0.06 eV, mostly from the basis."]}, "run_times": {"this_property": ["G₀W₀@r²SCAN quasiparticle energies with their ground state, 3 runs (36 atoms): from 32 s (2 k-points, 1,044 bands, 100 eV screening cutoff) to 2.9 min (9 k-points, 1,044 bands, 100 eV screening cutoff) on 4 vCPUs (AMD EPYC), summing to 4.5 min.", "G₀W₀@r²SCAN quasiparticle energies with their ground state, 2 runs (36 atoms): 25 s (2 k-points, 2,162 bands, 165 eV screening cutoff) and 46 s (16 k-points, 1,044 bands, 100 eV screening cutoff) on 16 vCPUs (AMD EPYC).", "G₀W₀@r²SCAN quasiparticle energies with their ground state (36 atoms, 2 k-points, 4,195 bands, 260 eV screening cutoff): 72 s on 60 vCPUs (AMD EPYC).", "r²SCAN single point with band energies, 2 runs (36 atoms, 36 k-points): 13 s (bands at 4 k-points) and 15 s (bands at 3 k-points) on 4 vCPUs (AMD EPYC).", "r²SCAN+SOC single point with band energies (36 atoms, 36 k-points, with a search for the band edges over many further k-points): 53 s on 16 vCPUs (Intel Xeon).", "Together these used 2.1 vCPU-hours."]}}